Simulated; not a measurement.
{"fragment": "cyclo[CH2CH2CH2CH2CH2]", "formula": "C5H10", "face": "Ir(211)", "about": "Part of a network of reactions for the thermal atomic layer deposition of Ir on itself. The slab was cut from the crystal at rev-vdW-DF2's lattice (a = 3.859 Å), and is 8.5 Å thick, with its lowest 50% of atoms held. It has (111) terraces three atoms wide, between (100) steps. In rev-vdW-DF2's tests of this slab with Cl, CO and an adatom, a finer k-mesh than the energies' moved an energy of adsorption by up to 0.008 eV (0.4%), a wider cell (where the site was the same) by 0.009 eV (0.5%), and more held layers by 0.02 eV (1.2%), where the percentages are of those energies' mean size.", "method": "Plane-wave PAW DFT. rev-vdW-DF2 made the structures and vibrations, from starts that learned potentials proposed, and r²SCAN+rVV10, optB88-vdW and RPBE are single points on those structures. optB88-vdW is close kin to rev-vdW-DF2, so their agreement shows little, and RPBE has no dispersion, so it binds large fragments too weakly. A star marks what is adsorbed. Each fragment is alone in its cell on a clean face, where a film that grows is crowded and rough. Energies are electronic, with no zero-point energy unless they say so. The slab is Ir72, with its lowest 36 atoms held, in a cell of 1.09 nm² by 27.5 Å, with a dipole correction. Its k-mesh is 2×2 shifted for structures and 3×3 shifted for energies, which are extrapolated from a Gaussian smearing of 0.2 eV. Each energy had a search for lower electronic states. rev-vdW-DF2's also tested for a magnet, and the other methods have spin only where it found one. Free molecules and solids were relaxed in rev-vdW-DF2 too, in cells and meshes of their own, and each method has one cutoff for them and the slab. Atoms count as bonded within 1.22 times the sum of their covalent radii plus 0.1 Å, and hollows of different stacking aren't told apart. Wavenumbers are with the slab held still, so by the reduced mass the stretch of a bond to one of its atoms is too low, by up to about half where that atom is much the lighter.", "search": "The learned potential PET-MAD relaxed 112 starts, which were made by docking it at random sites. It then tried 96 changes to the lowest. Another learned potential relaxed 144 more starts. DFT relaxed 5 of the proposed structures.", "known_errors": ["Against 9 binding energies of H, O and small molecules on Ru, Rh and Ir, derived from measurements, the mean absolute error was 0.33 eV (29% of the mean size) in rev-vdW-DF2, 0.49 (43%) in r²SCAN+rVV10, 0.33 (29%) in optB88-vdW and 0.29 (25%) in RPBE. In rev-vdW-DF2, all of them were too strong. RPBE's error is mostly that of NH₃ and two alkanes, which it binds too weakly or not at all. In rev-vdW-DF2, 7 differences between them of over 0.2 eV (0.61 on average) were 25% off, and 100% had the right sign. So rev-vdW-DF2 missed our pass mark (0.2 eV and 25%, with differences under 50% off and 85% right in sign). Trends between faces are barely tested. No measured case had a halogen, a precursor or a large ligand, or was on Mo or a compound.", "A random 75 early fragments were searched again, about three times as hard and from another seed. In rev-vdW-DF2 that found a state over 0.1 eV lower (3% of a mean formation energy) in 6 of them, by at most 0.8 eV. The larger ones among them had had about 50 to 65 starts on PET-MAD, where later ones have 112."], "adsorption_energy_eV": {"reaction": "cyclo[CH2CH2CH2CH2CH2](g) → cyclo[CH2CH2CH2CH2CH2]*", "rev-vdW-DF2": -0.74, "r²SCAN+rVV10": -0.93, "optB88-vdW": -0.81, "RPBE": 0.15, "range": "1.08 eV, 164% of their mean size (0.19 eV without RPBE)", "signs": "differ, but only by RPBE's"}, "formation_energy_eV": {"reaction": "5 CH4(g) → cyclo[CH2CH2CH2CH2CH2]* + 5 H2(g)", "rev-vdW-DF2": 2.72, "r²SCAN+rVV10": 2.99, "optB88-vdW": 2.67, "RPBE": 4.26, "range": "1.59 eV, 50% of their mean size (0.32 eV without RPBE)", "signs": "agree"}, "desorption": {"about": "Whole, by detailed balance with an ideal gas, assuming that every collision sticks with no barrier, on 15 sites a nm². It may react sooner. The adsorbate's atoms vibrate harmonically on a rigid slab, with imaginary modes and those under 50 cm⁻¹ raised to that, which understates the entropy of what is loosely bound.", "°C": [200, 300, 400], "rev-vdW-DF2_zero_point_change_on_adsorbing_eV": -0.09, "free_energy_of_adsorption_at_10_Pa_eV": {"rev-vdW-DF2": [0.38, 0.62, 0.86], "r²SCAN+rVV10": [0.19, 0.43, 0.67], "optB88-vdW": [0.31, 0.56, 0.79]}, "log10_rate_constant_per_s": {"rev-vdW-DF2": [8.0, 9.4, 10.3], "r²SCAN+rVV10": [6.0, 7.7, 8.9], "optB88-vdW": [7.3, 8.8, 9.8], "range": [2.0, 1.7, 1.4]}, "unbound_at_this_structure_or_too_weakly_bound_for_a_rate_in": ["RPBE"]}, "in_rev-vdW-DF2": {"bonded": "no bond to the slab", "bonds_to_the_slab_Å": "none, and the nearest contact is 2.01 Å", "own_bonds_Å": {"C1–C4": 1.55, "C4–C7": 1.54, "C7–H8": 1.15, "C7–C10": 1.53, "C1–C13": 1.53, "C10–C13": 1.52, "C13–H15": 1.15}, "bader_charge_e": 0.11, "bader_charges_e": {"C1": 0.03, "C4": 0.03, "C7": 0.03, "C10": 0.04, "C13": 0.03}, "work_function_eV": {"clean": 5.53, "with_it": 4.72}, "largest_move_of_a_slab_atom_Å": 0.03, "wavenumbers_cm-1": "32 39 55 77 94 122 172 305 527 590 725 767 828 871 874 897 901 930 1006 1027 1094 1112 1148 1174 1205 1207 1226 1263 1294 1296 1310 1320 1418 1420 1440 2376 2421 2915 2935 2943 2966 2984 2998 3003 3006", "poses_and_their_eV_above_it_on_the_structures_mesh": [["no bond to the slab", 0.0], ["no bond to the slab", 0.07]], "structure_Å": "C1 0.00 0.00 2.90; H2 0.62 0.13 3.80; H3 0.68 0.02 2.04; C4 -1.08 1.11 2.82; H5 -1.01 1.70 1.90; H6 -0.98 1.82 3.66; C7 -2.43 0.38 2.92; H8 -2.81 0.18 1.86; H9 -3.24 0.97 3.39; C10 -2.13 -0.96 3.58; H11 -2.91 -1.72 3.42; H12 -2.03 -0.81 4.67; C13 -0.77 -1.32 3.00; H14 -0.24 -2.13 3.52; H15 -0.94 -1.74 1.95"}, "run_times": ["a search for a fragment's poses with the learned potential PET-MAD (87 atoms): 843 s on 16 vCPUs (Intel Xeon).", "relaxations with a learned potential, and not DFT (87 atoms): 29 s on one shared H100.", "rev-vdW-DF2 relaxation of a slab, 6 runs (72 to 87 atoms): 37 to 1,098 s each on 16 vCPUs (AMD EPYC, Intel Xeon).", "rev-vdW-DF2 single point on a slab, with a search for lower electronic states, 3 runs (72 to 87 atoms): 43 to 637 s each on 16 vCPUs (AMD EPYC, Intel Xeon).", "r²SCAN+rVV10 single point on a slab, with a search for lower electronic states, 2 runs (72 to 87 atoms): 263 to 302 s each on 16 vCPUs (AMD EPYC, Intel Xeon).", "optB88-vdW single point on a slab, with a search for lower electronic states, 2 runs (72 to 87 atoms): 76 to 87 s each on 16 vCPUs (AMD EPYC).", "RPBE single point on a slab, with a search for lower electronic states, 2 runs (72 to 87 atoms): 53 to 165 s each on 16 vCPUs (AMD EPYC, Intel Xeon).", "rev-vdW-DF2 force constants of an adsorbate by finite differences in the DFT code, 3 runs (87 atoms): 553 to 1,633 s each on 16 vCPUs (AMD EPYC, Intel Xeon)."]}